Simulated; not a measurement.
{"formula": "Ta2CS2", "space_group": "P-3m1", "property": "vacancy", "of": {"defect": "S vacancy", "charge": 0}, "method": {"name": "r²SCAN+rVV10 supercell, relaxed in a fixed cell", "program": "dft", "known_error": "In 25 pure metals the vacancy's energy was 0.3 eV from the measured one on average and up to 1.1 eV off; no alloy or metallic compound was checked, and of magnetic compounds only two oxides, whose O vacancies were 0.3 and 0.9 eV too high."}, "notes": ["It is in a supercell of 60 atoms that repeats every 10.8 Å.", "In the compound the chemical potential of S is at most its element's, and wherever it is lower, the vacancy costs less by as much.", "The values leave out spin–orbit coupling."], "structure": {"cell": {"a": 3.275, "c": 8.623}, "sites": [["Ta", "2d", "1/3", "2/3", 0.1369], ["C", "1a", 0, 0, 0], ["S", "2d", "1/3", "2/3", 0.6769]], "relaxed_in": "r²SCAN+rVV10", "starting_structure": "a calculated one from the Materials Project"}, "values": {"formation_energy_with_its_atom_put_in_its_element_eV": 2.63, "the_same_with_no_atom_moved_eV": 3.0, "element_as": "orthorhombic S₈ (space group Fddd)", "change_of_net_moment_muB": 0.0}, "ground_state": {"method": "r²SCAN+rVV10", "program": "dft", "energy_above_hull_meV_per_atom": 14, "magnetic_order": "none"}, "notes_on_the_results": {"notes": ["Relaxing moves the nearest atoms: 3 Ta by 0.10 Å outwards.", "A learned potential (PET-OMat) gave DFT its first guess, and found no other low minimum by pushing the atoms around this vacancy.", "The remaining notes are on the crystal's structure and ground state.", "The crystal lies 14 meV per atom above another structure of this formula, one from our own calculations in space group P3m1."]}, "run_times": {"this_property": ["The learned potential PET-OMat, relaxations of a supercell with a vacancy (59 atoms, 1 defect position): 27 s on 16 vCPUs (Intel Xeon).", "r²SCAN+rVV10 relaxation in a fixed cell, 2 runs (3×3×3 k-mesh, 5 steps): 19 s (59 atoms) and 28 s (60 atoms) on 16 vCPUs (AMD EPYC).", "r²SCAN+rVV10 single point, 4 runs (59 atoms): from 17 s (3×3×3 k-mesh) to 45 s (3×3×3 k-mesh, spin-polarised) on 16 vCPUs (AMD EPYC), summing to 2.3 min.", "r²SCAN+rVV10 single point, 2 runs (5 atoms): 8 s (324 k-points) and 14 s (1,944 k-points) on 4 vCPUs (AMD EPYC).", "Together these used 58 vCPU-minutes.", "Its runs, timed or not, include those on the perfect crystal, but not any shared ones behind its element's energy."]}}